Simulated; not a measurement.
{"material": "GaN with Mg on 18.8% of the cation sites and compensating vacancies on 6.25% of the N sites, stress-free", "series": ["Wurtzites with 9 Mg on cation sites and 3 anion vacancies, in a cell of 48 formula units, stress-free: the host changes", "GaN with 3n Mg on cation sites and n anion vacancies, in a cell of 48 formula units, stress-free: the number n changes", "GaN with 9 X on cation sites and 3 anion vacancies, in a cell of 48 formula units, stress-free: the element X changes"], "method": "Plane-wave PAW DFT in our DFT code, with static nuclei, in a neutral periodic cell of 48 formula units, Ga39Mg9N45. Structures were searched with the learned potential PET-MAD, which also proposed the steps, and relaxed on r²SCAN+rVV10's forces at the k-point (¼, ¼, ¼). Values in r²SCAN, PBEsol and LDA are each relaxed again in that functional, on its own lattice, and HSE06's are single points on the r²SCAN+rVV10 structures. Energies, gaps and charges are taken on four k-points that include Γ, after a search for lower electronic states, which also tries spin in the main method, and in the others if the gap is narrow. A gap is between the last filled and the first empty level there, a defect's included. The smooth cutoff is centred at 570 eV, or 510 eV in HSE06. The cell's size and c/a are free, and it keeps its hexagonal shape. The cations are in one fixed quasi-random arrangement. Coordinations are Hoppe's effective ones, with their weighted bond lengths. The dopants' and vacancies' sites aren't searched again in the reversed state, so it can differ in energy. Uniform reversal is a climbing elastic band on which the columns of atoms along c are held in step. The atoms are otherwise free. A barrier is its top over the starting state. That top wasn't tested for a second unstable direction, so a lower way may lie beside it. The polarisation is half the charge that a reversal moves along c, by Berry phases. Those phases, and the images' and the reversed state's energies, are at (¼, ¼, ¼). The steepest slope is the field along c at which the band's own path would run downhill throughout. Nothing is relaxed in a field, so it only estimates the intrinsic coercive field. Real films switch by nuclei and moving walls, at lower fields. The free path holds no atoms, and its barrier depends on the cell's size. It was searched with PET-MAD, on which its way between the saddles rests. The other methods have only the saddle that is highest in the main one.", "known_errors": ["The checks against measurements give mean differences, for r²SCAN+rVV10 unless another method is named. Our marks were set beforehand. A value's is in brackets, and changes between compositions or stresses have to be within 50% of their size, with 80% going the right way.", "The polarisation, against the remanent one of AlScN, AlBN, AlYN, AlGdN, GaScN and ZnMgO films: 7% off on 15 values (mark 10%); the changes are 37% off; 6 of 6 go the right way. This met our marks.", "The steepest slope of a uniform reversal's energy against its polarisation, in stress-free cells, against alloy films' coercive fields: 4.0 times as large on 9 values (mark 50%). This missed our marks. In clamped AlScN it's 6 times. Films switch by nuclei and moving walls.", "That slope's relative changes, against those of coercive fields: the changes are 39% off; 12 of 14 go the right way. This met our marks.", "Barriers have no measured values. Other dopants weren't checked, nor the effects of vacancies.", "VASP's r²SCAN+rVV10 differs by 1% on 6 barriers (of 228 meV per formula unit on average).", "In undoped crystals, on 24 barriers (of 409 meV per formula unit on average), the differences from the RPA are 3% for r²SCAN+rVV10, 4% for r²SCAN, 8% for PBEsol, 4% for LDA and 2% for HSE06.", "The free path is searched twice, the second time harder, and the lower sound one is kept. ", "Our DFT code warns that the Berry phases' mesh is coarse, but 2×2×4 k-points changed 7 polarisations by 0.2% at most.", "Another quasi-random arrangement of the dopants changed 12 uniform barriers by 4% on average, and 19 meV per formula unit at most."], "doubts": ["Some of these results are doubtful; see the notes after them."], "starting_state": {"r²SCAN+rVV10": {"a_A": 3.235, "c_A": 5.215, "c_over_a": 1.612, "mean_u": 0.3863, "least_and_most_buckling_of_a_column_A": [0.01, 0.77], "volume_per_cation_site_A3": 23.64, "by_element": {"Ga": {"coordination": 3.8, "bond_A": 1.937, "bader_charge_e": 1.63}, "Mg": {"coordination": 3.5, "bond_A": 2.031, "bader_charge_e": 1.68}, "N": {"coordination": 3.9, "bond_A": 1.951, "bader_charge_e": -1.75}}}, "gap_eV": {"r²SCAN+rVV10": 0.85, "HSE06": 1.54}}, "uniform_reversal": {"by the layered hexagonal structure": {"motion": "Each buckled layer flattens, and buckles the other way.", "barrier_meV_per_formula_unit": {"r²SCAN+rVV10": 317.6, "r²SCAN": 329.2, "PBEsol": 302.1, "LDA": 311.3, "HSE06": 341.0}, "no_polarisation": {"r²SCAN+rVV10": "The gap falls under 0.15 eV on this route.", "r²SCAN": "The gap falls under 0.15 eV on this route.", "PBEsol": "The gap falls under 0.15 eV on this route.", "LDA": "The gap falls under 0.15 eV on this route."}, "reversed_state's_energy_meV_per_formula_unit": {"r²SCAN+rVV10": 4.7, "r²SCAN": 4.8, "PBEsol": 4.5, "LDA": 4.3}, "r²SCAN+rVV10": {"images": {"energy_meV_per_formula_unit": [0.0, 12.9, 52.9, 121.0, 208.5, 286.1, 318.3, 281.8, 202.9, 119.6, 55.9, 17.5, 4.7], "largest_force_left_eV_per_A": 0.06}}, "top": {"r²SCAN+rVV10": {"a_A": 3.376, "c_A": 4.548, "c_over_a": 1.347, "mean_u": 0.5, "least_and_most_buckling_of_a_column_A": [-0.09, 0.02], "volume_per_cation_site_A3": 22.45, "by_element": {"Ga": {"coordination": 3.9, "bond_A": 1.969, "bader_charge_e": 1.65}, "Mg": {"coordination": 3.7, "bond_A": 2.052, "bader_charge_e": 1.69}, "N": {"coordination": 4.0, "bond_A": 1.98, "bader_charge_e": -1.76}}, "moment_muB": 1.5}, "gap_eV": {"r²SCAN+rVV10": 0.0, "HSE06": 0.24}}}}, "lowest_free_path_found": {"search": "PET-MAD relaxed 10 paths, towards 1 reversed state. The one that was kept, by its r²SCAN+rVV10 top, began as the route by the layered hexagonal structure, taken by single columns. It has 19 high summits in PET-MAD, of which r²SCAN+rVV10 refined 1.", "barrier_meV_per_formula_unit": {"r²SCAN+rVV10": 84.2, "r²SCAN": 78.1, "PBEsol": 78.9, "LDA": 85.6, "HSE06": 73.6}, "r²SCAN+rVV10": {"barrier_eV_per_cell": 4.04, "barrier_over_the_lowest_uniform_one": 0.27, "columns_at_the_top": {"under a fifth of the way": 11, "on their way": 2, "over four fifths of the way": 11}}, "top": {"r²SCAN+rVV10": {"a_A": 3.242, "c_A": 5.331, "c_over_a": 1.644, "mean_u": 0.5019, "least_and_most_buckling_of_a_column_A": [-0.85, 0.79], "volume_per_cation_site_A3": 24.27, "by_element": {"Ga": {"coordination": 3.7, "bond_A": 1.933, "bader_charge_e": 1.63}, "Mg": {"coordination": 3.4, "bond_A": 2.027, "bader_charge_e": 1.69}, "N": {"coordination": 3.9, "bond_A": 1.946, "bader_charge_e": -1.75}}}, "gap_eV": {"r²SCAN+rVV10": 0.78, "HSE06": 1.51}}}, "changes": {"from": "GaN, stress-free", "the barrier to uniform reversal by the layered hexagonal structure, in meV per formula unit": {"r²SCAN+rVV10": -172.6, "r²SCAN": -166.2, "PBEsol": -166.0, "LDA": -175.7, "HSE06": -148.7, "methods_agree_on_the_sign": "yes"}, "the barrier on the lowest free path found, in meV per formula unit": {"r²SCAN+rVV10": -42.0, "r²SCAN": -41.9, "PBEsol": -39.6, "LDA": -41.0, "HSE06": -42.8, "methods_agree_on_the_sign": "yes"}}, "r²SCAN+rVV10_structure_at_the_top_by_the_layered_hexagonal_structure": {"cell_A": [[10.129, 0.0, 0.0], [0.0, 11.696, 0.0], [0.0, 0.0, 9.097]], "fractional_positions": {"Ga": "0.0035 0.9955 0.9678; 0.1660 0.2511 0.9737; 0.9979 0.1600 0.2213; 0.1441 0.4054 0.2253; 0.9951 0.0035 0.4777; 0.1657 0.2502 0.4696; 0.9970 0.1685 0.7233; 0.1604 0.4156 0.7174; 0.9993 0.5011 0.9824; 0.1630 0.7459 0.9708; 0.0027 0.6703 0.2304; 0.1680 0.9188 0.2302; 0.9937 0.4992 0.4603; 0.1436 0.7618 0.4760; 0.9985 0.6645 0.7135; 0.1673 0.9175 0.7168; 0.4974 0.2568 0.9610; 0.3339 0.1655 0.2204; 0.5213 0.4019 0.2265; 0.5000 0.2498 0.4824; 0.3336 0.1666 0.7232; 0.3288 0.4952 0.9412; 0.5054 0.7314 0.9730; 0.5017 0.9251 0.2464; 0.5008 0.7442 0.4655; 0.5021 0.9186 0.6992; 0.8356 0.2528 0.9821; 0.6674 0.1628 0.2167; 0.6739 0.0015 0.4749; 0.8313 0.2496 0.4619; 0.6671 0.1668 0.7277; 0.8330 0.4177 0.7251; 0.6697 0.4977 0.9793; 0.8397 0.7473 0.9834; 0.8360 0.9179 0.2097; 0.6681 0.5017 0.4637; 0.8286 0.7540 0.4612; 0.6741 0.6678 0.7283; 0.8340 0.9147 0.7354", "Mg": "0.3188 0.0069 0.9722; 0.3320 0.0036 0.4738; 0.5046 0.4177 0.7186; 0.3384 0.6878 0.2036; 0.3333 0.4944 0.4981; 0.3339 0.6721 0.7404; 0.6811 0.0089 0.9704; 0.8317 0.4146 0.2181; 0.6691 0.6713 0.2164", "N": "0.0016 0.9985 0.2187; 0.1629 0.2416 0.2211; 0.9983 0.1684 0.4758; 0.1630 0.4187 0.4420; 0.0000 0.0017 0.7260; 0.1638 0.2531 0.7212; 0.0003 0.1654 0.9680; 0.1692 0.4183 0.9991; 0.9990 0.5079 0.2195; 0.1655 0.7526 0.2507; 0.9892 0.6637 0.4756; 0.1575 0.9236 0.4730; 0.0019 0.4979 0.7223; 0.1635 0.7515 0.6967; 0.0029 0.6644 0.9675; 0.1612 0.9048 0.9729; 0.3371 0.0005 0.2111; 0.5015 0.2409 0.2232; 0.3320 0.1750 0.4752; 0.5025 0.4164 0.4486; 0.3382 0.9972 0.7342; 0.5012 0.2460 0.7193; 0.3329 0.1782 0.9676; 0.4922 0.4224 0.9940; 0.5066 0.7732 0.1825; 0.5098 0.9103 0.4709; 0.3234 0.4969 0.7216; 0.5093 0.7609 0.7553; 0.3267 0.6571 0.9817; 0.6662 0.9990 0.2091; 0.8343 0.2403 0.2236; 0.6662 0.1639 0.4733; 0.8310 0.4153 0.4751; 0.6645 0.9990 0.7352; 0.8318 0.2506 0.7194; 0.6657 0.1810 0.9702; 0.8371 0.4161 0.9676; 0.6629 0.5008 0.2189; 0.8429 0.7556 0.2257; 0.6640 0.6684 0.4756; 0.8331 0.9191 0.4741; 0.6726 0.5045 0.7230; 0.8364 0.7513 0.7179; 0.6773 0.6617 0.9679; 0.8419 0.9098 0.9702"}}, "notes_on_the_results": {"doubts": ["The search for electronic states lowered the top of the route by the layered hexagonal structure by 0.05 eV a cell in r²SCAN+rVV10, 0.05 eV a cell in r²SCAN and 0.21 eV a cell in HSE06. The lower energy is used, but the atoms weren't relaxed again in that state.", "In r²SCAN+rVV10 the top of the route by the layered hexagonal structure has almost no gap, for which these k-points are few."]}, "run_times": ["one route's r²SCAN+rVV10 relaxations and elastic bands in our DFT code, with starts and steps from PET-MAD (93 atoms): 1,042 s on 8 vCPUs (AMD EPYC 9755).", "a search for paths with PET-MAD, and its r²SCAN+rVV10 saddles in our DFT code, 2 runs (93 atoms): 2,313 to 4,381 s each on 16 vCPUs (Intel Xeon 6975P-C).", "r²SCAN+rVV10 single points in our DFT code, with a search for lower electronic states and Bader charges (93 atoms): 2,119 s on 8 vCPUs (AMD EPYC 9755).", "the phases, bands and saddle relaxed again in r²SCAN, in our DFT code, with steps from PET-MAD (93 atoms): 968 s on 8 vCPUs (Intel Xeon 6975P-C).", "r²SCAN single points in our DFT code, with a search for lower electronic states (93 atoms): 1,538 s on 8 vCPUs (AMD EPYC 9755).", "the phases, bands and saddle relaxed again in PBEsol, in our DFT code, with steps from PET-MAD (93 atoms): 498 s on 8 vCPUs (Intel Xeon 6975P-C).", "PBEsol single points in our DFT code, with a search for lower electronic states (93 atoms): 1,499 s on 8 vCPUs (AMD EPYC 9755).", "the phases, bands and saddle relaxed again in LDA, in our DFT code, with steps from PET-MAD (93 atoms): 393 s on 8 vCPUs (AMD EPYC 9755).", "LDA single points in our DFT code, with a search for lower electronic states (93 atoms): 1,621 s on 8 vCPUs (AMD EPYC 9755).", "HSE06 single points in our DFT code, with a search for lower electronic states (93 atoms): 175 s on one H100.", "r²SCAN+rVV10 single points in our DFT code, with a search for lower electronic states and Berry phases (93 atoms): 2,644 s on 8 vCPUs (Intel Xeon 6975P-C).", "r²SCAN single points in our DFT code, with a search for lower electronic states and Berry phases (93 atoms): 2,058 s on 8 vCPUs (AMD EPYC 9755).", "PBEsol single points in our DFT code, with a search for lower electronic states and Berry phases (93 atoms): 1,213 s on 8 vCPUs (Intel Xeon 6975P-C).", "LDA single points in our DFT code, with a search for lower electronic states and Berry phases (93 atoms): 569 s on 8 vCPUs (AMD EPYC 9755)."]}